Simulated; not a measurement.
{"conductor": "Ru (hcp)", "boundary": "Σ7 (21-30)[0001] symmetric tilt boundary", "disorientation_deg": 21.8, "guest": "Mo", "series": ["The resistance that guests add to the Σ7 (21-30)[0001] symmetric tilt boundary of Ru (hcp)", "The resistance that Mo adds to conductors' grain boundaries"], "method": "Landauer transmission at zero bias between two semi-infinite perfect crystals, from plane-wave PAW DFT in our DFT code, in r²SCAN, PBEsol and LAK (the meta-GGA of Lebeda, Aschebrock and Kümmel), all on one structure. The junction's potential comes from a slab of 109 atoms, with about 15 Å or more of each crystal, k-points that span 38 Å or more, a Gaussian smearing of 0.1 eV and no search for lower electronic states. Each crystal's potential comes from a bulk run of its own. The plane waves fade out smoothly around 450 eV in r²SCAN, 360 eV in PBEsol and 570 eV in LAK. The conductance per area, G, is averaged over the electrons' energies at 300 K, with the atoms at rest, and is summed over 871 inequivalent k-points in r²SCAN, which the program refined. With G₁ and G₂ the perfect crystals' ballistic conductances, the specific resistance is 1/G − (1/G₁ + 1/G₂)/2, a formula that takes the arriving electrons' directions to be randomised. 1 fΩ m² is 10⁻¹⁵ Ω m². Those sizes and methods are of the cell with 3.28 guests per nm². The clean boundary has the same cutoffs, in its own repeat.", "structure_found_by": "The clean boundary is flat, ordered and at 0 K. 1,330 trials on interatomic potentials, ranked by the learned potential PET-MAD, proposed its forms. r²SCAN relaxed the best in a periodic bicrystal, whose boundaries are about 12 Å apart, and this is the lowest that ended soundly, or the simplest that ties with it. It was then set between two perfect crystals at r²SCAN's lattice, which were held at the offset of that bicrystal's grains, and r²SCAN relaxed the 18 Å between them again, in a slab with about 7 Å or more of each. At 1.64 guests per nm², a learned potential proposed the guest's sites, r²SCAN relaxed 7 of them, and the lowest sound one was taken. Each denser cell starts from that site in a smaller repeat, with no new search, so it needn't be the lowest form at its coverage, and whether it would form wasn't calculated. Every cell was relaxed as a bicrystal with guests at one of its two boundaries, whose grains could part and slide, and then between perfect crystals as the clean one was. The guests are an ordered array, and not a random one. The dilute guest had no moment over 0.1 μB, so no cell has spin.", "tests": "On 15 ordered grain boundaries in 11 conductors, 25 Å of each crystal in the slab changed the resistance by at most 0.5%. Relaxing a region about 10 Å thicker around each of those boundaries changed its resistance by at most 2%. As a second code, SIESTA with TBtrans repeated 200 of our smaller ordered boundaries in PBEsol, on the same structures and by the same formula. Of those, 95 had a guest, and 183 were drawn at random. It gave no result on 2 more. Our DFT code's whole resistance differed from SIESTA's by a median 1.3%, and by at most 20%. In seven null tests, in which the guest was the host's own atom in a shaken supercell, the resistance came within 1.5% of the clean boundary's, and our margin for a real change is twice that. Without the refined run, what the guests add in the main method moved by a median 0.2% of the clean boundary's resistance, and by at most 3%, in 51 cells of 19 cases. A null test at copper's coherent twin was then 3.6% off, so without that run the margin is 7% at a boundary that reflects under a tenth.", "lab_check": "We found no usable measurement of what a known amount of an impurity adds to a boundary's resistance. On elemental metals' clean boundaries this method missed its lab check, as in earlier studies, since real polycrystals resisted up to several times as much.", "the_dilute_site": {"about": "In r²SCAN, PBEsol and RPBE, on r²SCAN's structures, scaled to each method's lattice, at a fixed length and at 0 K. A negative energy favours the boundary over the guest's lowest site in the bulk. In 20 tests, twice the area moved such an energy by about 0.04 eV on average (3 to 6% of the mean size), and by 0.2 eV at most. The lab check above isn't of these energies.", "sort": "in place of Ru", "distance_from_the_boundary's_plane_A": 0.88, "segregation_energy_eV": {"r²SCAN": -0.41, "PBEsol": -0.47, "RPBE": -0.36}}, "by_coverage": [{"guests_per_nm2": 1.64, "guests'_spacing_along_their_rows_and_between_those_A": [8.3, 7.3], "doubts": ["Some of these results are doubtful; see the notes after them."], "results": {"r²SCAN": {"specific_resistance_fOhm_m2": 0.61, "conductance_per_fOhm_m2": 0.7743, "perfect_crystal's_ballistic_conductance_per_fOhm_m2": 1.47, "percent_of_channels_reflected": 47.2, "program's_estimate_of_the_k_sum's_error_in_the_conductance_percent": 0.8}, "PBEsol": {"specific_resistance_fOhm_m2": 0.61, "conductance_per_fOhm_m2": 0.7723, "perfect_crystal's_ballistic_conductance_per_fOhm_m2": 1.46, "percent_of_channels_reflected": 47.1, "program's_estimate_of_the_k_sum's_error_in_the_conductance_percent": 0.7}, "LAK": {"specific_resistance_fOhm_m2": 0.616, "conductance_per_fOhm_m2": 0.7714, "perfect_crystal's_ballistic_conductance_per_fOhm_m2": 1.47, "percent_of_channels_reflected": 47.5, "program's_estimate_of_the_k_sum's_error_in_the_conductance_percent": 0.7}}, "clean_boundary's_specific_resistance_fOhm_m2": {"r²SCAN": 0.576, "PBEsol": 0.579, "LAK": 0.579}, "added_resistance_fOhm_m2": {"r²SCAN": 0.034, "PBEsol": 0.03, "LAK": 0.037}, "added_as_percent_of_the_clean": {"r²SCAN": 6, "PBEsol": 5, "LAK": 6}, "agreement": "All 3 methods with a value have it raise the resistance, by 5% to 6%.", "in_r²SCAN": {"guest's_neighbours_within_1.25_times_its_shortest_bonds_A": {"Ru": [2.64, 2.69, 2.73, 2.73, 2.82, 2.82, 2.85, 2.98, 3.03, 3.03, 3.05, 3.05, 3.09]}, "widening_over_the_clean_boundary_A": 0.01, "grains'_slide_from_the_start_A": 0.01, "largest_change_in_a_distance_under_3.5_A_from_the_start_A": 0.01, "guest's_Bader_charge_e": 0.82}, "notes_on_the_results": {"doubts": ["In r²SCAN and PBEsol and LAK this cell or the clean one lacks the second, refined self-consistent run, so their difference is less sure."]}}, {"guests_per_nm2": 3.28, "guests'_spacing_along_their_rows_and_between_those_A": [4.3, 7.2], "doubts": ["Some of these results are doubtful; see the notes after them."], "results": {"r²SCAN": {"specific_resistance_fOhm_m2": 0.68, "conductance_per_fOhm_m2": 0.734, "perfect_crystal's_ballistic_conductance_per_fOhm_m2": 1.46, "percent_of_channels_reflected": 49.9, "program's_estimate_of_the_k_sum's_error_in_the_conductance_percent": 0.9}, "PBEsol": {"specific_resistance_fOhm_m2": 0.677, "conductance_per_fOhm_m2": 0.7338, "perfect_crystal's_ballistic_conductance_per_fOhm_m2": 1.46, "percent_of_channels_reflected": 49.7, "program's_estimate_of_the_k_sum's_error_in_the_conductance_percent": 0.9}, "LAK": {"specific_resistance_fOhm_m2": 0.692, "conductance_per_fOhm_m2": 0.7275, "perfect_crystal's_ballistic_conductance_per_fOhm_m2": 1.47, "percent_of_channels_reflected": 50.4, "program's_estimate_of_the_k_sum's_error_in_the_conductance_percent": 0.8}}, "clean_boundary's_specific_resistance_fOhm_m2": {"r²SCAN": 0.576, "PBEsol": 0.579, "LAK": 0.579}, "added_resistance_fOhm_m2": {"r²SCAN": 0.104, "PBEsol": 0.097, "LAK": 0.114}, "added_as_percent_of_the_clean": {"r²SCAN": 18, "PBEsol": 17, "LAK": 20}, "agreement": "All 3 methods with a value have it raise the resistance, by 17% to 20%.", "in_r²SCAN": {"guest's_neighbours_within_1.25_times_its_shortest_bonds_A": {"Ru": [2.64, 2.69, 2.72, 2.72, 2.79, 2.8, 2.89, 2.94, 3.05, 3.07, 3.07, 3.07, 3.07]}, "widening_over_the_clean_boundary_A": 0.02, "grains'_slide_from_the_start_A": 0.01, "largest_change_in_a_distance_under_3.5_A_from_the_start_A": 0.05, "guest's_Bader_charge_e": 0.81}, "notes_on_the_results": {"doubts": ["In r²SCAN and PBEsol and LAK this cell or the clean one lacks the second, refined self-consistent run, so their difference is less sure."]}}], "the_boundary": {"about": "In r²SCAN, for the clean boundary in the periodic bicrystal. A bond joins atoms within 3.24 Å. An atom is disturbed if its neighbours lie, as a root mean square, over a tenth of the shortest bond from their places in either grain.", "lattice_constants_A": [2.704, 2.704, 4.262], "energy_J_m2": 1.841, "excess_volume_A3_per_A2": 0.29, "repeat's_area_A2": 30.5, "the_boundary's_plane_is": "no mirror or glide plane", "disturbed_atoms_per_nm2": 32.8, "net_bonds_missing_per_nm2": 9.8, "shortest_distances_A": {"bicrystal": {"Ru–Ru": 2.38}, "bulk": {"Ru–Ru": 2.64}}}, "structure_at_3.28_guests_per_nm2": {"guest's_place_among_the_atoms_between_counted_from_0": 22, "repeat_in_the_plane_A": [[4.2623, 0.0, 0.0], [0.0, 7.1544, 0.0]], "lower_crystal": {"fills_the_heights_below_A": 3.175, "vectors_A": [[4.2623, 0.0, 0.0], [0.0, 7.1544, 0.0], [0.0, -2.5551, 0.8851]], "atoms_A": [["Ru", 1.066, 1.733, 5.683], ["Ru", 3.197, 3.266, 5.978]]}, "atoms_between_A": [["Ru", 3.197, 3.774, 3.325], ["Ru", 1.066, 6.84, 3.905], ["Ru", 3.197, 1.219, 4.208], ["Ru", 1.066, 4.283, 4.802], ["Ru", 3.197, 5.826, 5.078], ["Ru", 1.066, 1.722, 5.696], ["Ru", 3.197, 3.253, 5.986], ["Ru", 1.066, 6.341, 6.539], ["Ru", 3.197, 0.714, 6.903], ["Ru", 1.066, 3.772, 7.45], ["Ru", 3.197, 5.312, 7.685], ["Ru", 1.066, 1.237, 8.386], ["Ru", 3.197, 2.76, 8.686], ["Ru", 1.066, 5.827, 9.11], ["Ru", 3.197, 0.19, 9.534], ["Ru", 1.066, 3.254, 10.165], ["Ru", 3.197, 4.82, 10.278], ["Ru", 1.066, 0.7, 11.153], ["Ru", 3.197, 2.162, 11.426], ["Ru", 1.066, 5.495, 11.64], ["Ru", 3.197, 4.438, 12.807], ["Ru", 1.066, 2.827, 12.846], ["Mo", 3.197, 7.047, 13.208], ["Ru", 1.066, 5.432, 14.023], ["Ru", 3.197, 2.337, 14.321], ["Ru", 1.066, 0.837, 14.61], ["Ru", 3.197, 4.911, 15.39], ["Ru", 1.066, 3.349, 15.567], ["Ru", 3.197, 0.287, 16.123], ["Ru", 1.065, 5.942, 16.532], ["Ru", 3.197, 2.851, 17.039], ["Ru", 1.065, 1.314, 17.323], ["Ru", 3.197, 5.421, 17.974], ["Ru", 1.065, 3.878, 18.239], ["Ru", 3.197, 0.813, 18.816], ["Ru", 1.065, 6.44, 19.145], ["Ru", 3.196, 3.36, 19.704], ["Ru", 1.065, 1.83, 20.0], ["Ru", 3.196, 5.923, 20.613], ["Ru", 1.065, 4.383, 20.891], ["Ru", 3.196, 1.322, 21.481]], "upper_crystal": {"fills_the_heights_above_A": 21.631, "vectors_A": [[-4.2623, 0.0, 0.0], [0.0, -7.1544, 0.0], [0.0, 2.5551, 0.8851]], "atoms_A": [["Ru", 3.196, 5.413, 17.943], ["Ru", 1.065, 3.88, 18.238]]}}, "run_times": ["r²SCAN relaxation between two leads, in our DFT code (73 atoms): 12 s on one H200.", "r²SCAN relaxation of a bicrystal and its third vector, in our DFT code (108 atoms): 91 s on 32 vCPUs (AMD EPYC).", "r²SCAN relaxation of a bicrystal and its third vector, in our DFT code (108 atoms): 14 s on one H200.", "r²SCAN relaxation between two leads, in our DFT code, 2 runs (73 to 146 atoms): 79 to 198 s each on 32 vCPUs (AMD EPYC).", "r²SCAN transmission in our DFT code, 2 runs (109 to 218 atoms): 1,164 to 3,770 s each on 32 vCPUs (AMD EPYC, Intel Xeon).", "PBEsol transmission in our DFT code, 2 runs (109 to 218 atoms): 3,491 to 9,308 s each on 32 vCPUs (Intel Xeon).", "LAK transmission in our DFT code, 2 runs (109 to 218 atoms): 3,828 to 7,003 s each on 32 vCPUs (AMD EPYC, Intel Xeon).", "r²SCAN relaxation of a bicrystal and its third vector, in our DFT code, 2 runs (54 atoms): 72 to 104 s each on 16 vCPUs (AMD EPYC).", "r²SCAN transmission in our DFT code (109 atoms): 134 s on one H100.", "PBEsol transmission in our DFT code (109 atoms): 137 s on one H100.", "LAK transmission in our DFT code (109 atoms): 218 s on one H100."]}